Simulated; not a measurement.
{"formula": "Ga3AlP4", "space_group": "P-43m", "property": "core-level shift in X-ray photoemission", "of": {"line": "Ga 2p", "reference": "gallium, in space group 64"}, "method": {"name": "r²SCAN without spin–orbit coupling, with a core electron taken out of one atom in a supercell of 32 atoms, and the valence electrons relaxed (ΔSCF). Our own script subtracts the reference crystal's result", "program": "VASP 6.6.1, with our DFT code and pydefect 0.10.1 for a charged supercell's images", "known_error": "In our tests on 31 lines of mostly covalent crystals with a gap and no oxygen or halogen, it missed the measured shifts by 0.3 eV on average, usually too high, and by about 0.9 in diamond, AlN and ZnS, while in ionic oxides most shifts were about 1 eV too high."}, "notes": ["The hole leaves the supercell charged. The screening part includes a correction of +0.27 eV for its periodic images, with the electrons' permittivity of 8.8 that our DFT code gives in r²SCAN.", "Counted from the valence band's top, as the known error's measurements of such crystals are too, a shift tells as much of that top as of the atom's charge. Counted from the Fermi level, as most spectra are, the line would lie higher by up to that top's real distance from the conduction band. The top is r²SCAN's, whose error differs between kinds of state, so a small shift between two crystals with unlike tops may be the functional's.", "A positive shift is a higher binding energy than the reference's. The initial-state part is from the level's depth in the ground state, and the screening part is positive where the hole is screened less well than in the reference. Satellites, vibrations and surfaces are left out.", "The level's depth is from the crystal's own cell, and the screening part from two runs of the supercell with the same settings, with the hole and without. There the hole's atom is a species of its own, and the others may have softer PAW files.", "The reference was calculated at its measured structure.", "The remaining notes are on the crystal's structure and ground state.", "The gap in r²SCAN is typically 20 to 30% too narrow, by our tests."], "values": {"binding_energy_from_the_valence_band_top_eV": 1116.36, "binding_energy_shift_eV": -0.04, "initial_state_part_eV": -0.72, "screening_part_eV": 0.68, "counted_from": "the valence band's top", "reference_counted_from": "the Fermi level"}, "structure": {"cell": {"a": 5.46}, "sites": [["Ga", "3c", 0, 0.5, 0.5], ["Al", "1a", 0, 0, 0], ["P", "4e", 0.25, 0.25, 0.25]], "relaxed_in": "r²SCAN", "starting_structure": "an ordered model of a disordered alloy, made by putting other elements into a structure from the Materials Project or the Crystallography Open Database and relaxing it with the learned potential PET-OMat"}, "ground_state": {"method": "r²SCAN", "program": "our DFT code", "energy_above_hull_meV_per_atom": 3, "magnetic_order": "none"}, "run_times": {"this_property": ["Our DFT code, r²SCAN DFPT permittivity and Born charges with their ground state (8 atoms, 108 k-points, 256-point k-mesh for the density and further k-points of its own for the field's response): 27 s on 4 vCPUs (AMD EPYC).", "pydefect, image-charge correction: 3 s on 4 vCPUs (AMD EPYC).", "Its runs, timed or not, include those on its reference."]}}